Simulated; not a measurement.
{"material": "amorphous SiO₂/largely crystalline HfO₂ with an oxide layer of Pa", "family": "dipole layers between amorphous silica and largely crystalline hafnia", "design": {"dopant": "Pa", "codopant": null, "share": 50}, "added_cations_1e14_per_cm2": {"Pa": 7.26}, "method": "Learned potentials made this structure. NEP89 quenched the two films, and PET-MAD relaxed them, and then, with every mass set to 25 u, melted the middle of the stack at 5000 K, held it at 3200 K for 4.5 ps, cooled it to 1400 K in 9 ps and then to 100 K, and relaxed it. r²SCAN at 500 eV (PAW, Γ point, dipole correction) then relaxed it for up to 12 steps, towards 0.12 eV/Å. Atoms tagged 0 stayed where the potentials put them, and those tagged 2 moved as one body. The undoped stacks' and crystalline oxides' values were calculated beforehand in the DFT code, with the same PAW files. A threshold shift is the vacuum step of a blank, which is the same stack with a layer of HfO₂, less this stack's.", "check_against_measurements": "This method missed its check: for six elements, differences between mean shifts were 0.32 V off, where 0.25 was allowed and predicting no change gives 0.44. That supports a large change's direction, and not its size. The other quantities are unchecked. No measured shift was compared for Pa.", "limits": "There is no silicon channel, gate metal or fixed charge, and the layer was put at the interface by hand. The potentials have no explicit long-range electrostatics. PET-MAD's energies favour large dipoles more than r²SCAN's do, so it probably exaggerates differences between layers. The slab's free faces can set its gap. The melt's height is fixed by an assumed volume for each oxide, which the added thickness mostly repeats.", "note": "This is one small glass. Its step scatters from glass to glass by 0.6 to 1.2 V, depending on the layer, so only the mean of many is a prediction. A state's shares are as the DFT code divides it among the atoms, and another division would give other shares.", "zero_of_the_shifts": "The blank only adds HfO₂ to HfO₂, which should shift nothing, yet its vacuum step lies 0.26 ± 0.05 V from that of the stack with no layer, for an unknown cause. So the zero of these shifts is unsure by about that much, and those from the blank were mostly more negative than the measured ones.", "threshold_shift_of_all_cells_V": {"mean": -0.263, "standard_error": 0.056, "cells": 127, "mean_from_the_stack_with_no_layer": 0.001}, "r2SCAN": {"vacuum_step_hafnia_less_silica_eV": -1.565, "slab_gap_eV": 2.835, "highest_filled_state_shares": {"Si": 0.0, "O": 0.95, "Hf": 0.04, "Pa": 0.01}, "lowest_empty_state_shares": {"Si": 0.0, "O": 0.11, "Hf": 0.0, "Pa": 0.88}, "threshold_shift_V": 0.022, "largest_force_left_eV_per_angstrom": 0.901, "dopants": {"Pa": {"effective_coordination_number": 5.61, "oxygen_bond_angstrom": 2.202, "share_of_its_oxygens_on_Si": 0.3, "share_of_its_oxygens_on_Hf": 0.61}}, "Si_O_Si_bridges": 40, "oxygens_on_one_Si": 16, "O_O_bonds": 0}, "structure_from_the_learned_potentials": {"cell_angstrom": [10.5, 10.5, 30.0], "elements": "Si O Si Si Si O O O O Si O O Si O O O O O Si O O Si O O Si Si O Si O Si O O O O Si O O Si O Si O O O Si Si O Si Si Si O Si O O O Si O O O O O O O O Si O O O O O Si O O Hf O Hf O O O O O O Hf O O O Hf Hf O Hf O O Hf Hf Hf O O Hf O Hf O O Hf Hf Hf O Hf O O O Hf O O Hf Hf Hf O O O O O O Hf O O Hf O O O O O O O O O O Hf O O Hf Hf O O O O O O O O Pa Pa O Pa Pa O O O Pa Pa O O O O O O Pa O O O Pa O O O", "tags": "0000100111000100000111001101100111011011100001101100001110011011110010002212121222122121222221112111211221222211221221211221112222211111121111111111111111111111111111111111", "positions_angstrom": [[8.664, 9.329, 6.385], [10.185, 8.838, 6.324], [7.684, 6.596, 6.238], [7.259, 2.282, 8.664], [4.474, 2.518, 16.895], [2.057, 10.131, 6.306], [5.978, 1.662, 7.87], [7.311, 8.11, 18.18], [4.698, 3.728, 12.876], [2.783, 2.363, 9.242], [9.453, 3.037, 5.391], [3.985, 9.291, 7.781], [4.941, 5.082, 6.411], [10.342, 1.332, 11.132], [10.035, 4.465, 7.64], [1.264, 8.725, 8.37], [8.048, 9.364, 7.905], [1.68, 3.224, 8.437], [7.469, 8.053, 8.704], [3.936, 9.494, 12.466], [3.267, 7.765, 9.772], [5.261, 10.022, 11.67], [6.226, 5.941, 5.895], [8.746, 0.332, 5.774], [5.233, 4.377, 9.371], [4.309, 5.141, 12.165], [8.416, 2.32, 7.548], [8.724, 1.187, 11.271], [4.117, 3.221, 9.477], [5.539, 1.998, 6.324], [4.389, 0.881, 6.054], [5.718, 6.296, 16.165], [4.765, 6.387, 13.174], [7.9, 1.449, 9.892], [3.386, 0.126, 7.095], [3.128, 6.469, 16.482], [0.622, 4.858, 10.123], [2.026, 5.938, 6.258], [1.002, 7.259, 10.836], [4.571, 6.904, 17.15], [6.722, 3.718, 9.232], [6.88, 1.986, 5.402], [7.811, 8.13, 5.637], [4.512, 8.522, 9.082], [0.859, 4.606, 8.554], [1.791, 0.693, 12.919], [1.342, 0.743, 11.362], [1.22, 8.806, 6.748], [7.889, 8.67, 11.696], [5.121, 5.261, 10.73], [9.922, 4.499, 6.011], [8.8, 5.603, 5.616], [1.813, 5.718, 7.859], [5.887, 7.891, 8.564], [1.161, 5.713, 11.403], [2.303, 1.853, 10.684], [10.257, 8.928, 18.704], [4.932, 5.23, 8.015], [3.539, 5.602, 5.793], [8.247, 2.273, 12.386], [2.699, 5.32, 11.815], [0.9, 5.006, 5.495], [4.956, 9.749, 10.094], [1.736, 8.383, 9.898], [8.031, 8.031, 10.202], [5.617, 8.469, 14.677], [4.967, 3.49, 6.1], [1.839, 7.519, 6.005], [8.557, 10.134, 11.708], [8.409, 1.913, 5.977], [7.998, 6.759, 7.852], [3.024, 1.074, 8.339], [6.195, 5.292, 23.083], [7.307, 3.542, 22.793], [4.91, 3.622, 20.302], [10.028, 0.039, 22.595], [7.256, 0.592, 14.664], [7.637, 1.793, 24.607], [6.42, 2.304, 20.589], [4.828, 1.789, 24.559], [10.027, 3.535, 22.591], [3.531, 0.039, 24.182], [1.936, 10.446, 19.193], [2.059, 0.038, 22.79], [7.308, 0.044, 22.793], [9.035, 7.836, 17.332], [0.943, 1.789, 23.072], [6.102, 8.348, 20.91], [0.945, 8.789, 23.075], [2.387, 8.79, 24.604], [2.386, 1.792, 24.598], [8.783, 3.539, 24.18], [0.945, 5.288, 23.073], [1.357, 5.717, 17.2], [4.781, 3.174, 18.341], [10.084, 6.214, 18.188], [6.196, 8.793, 23.081], [3.384, 2.267, 20.559], [0.313, 7.198, 19.981], [1.89, 7.268, 18.655], [4.779, 0.042, 22.599], [1.8, 3.638, 20.266], [10.018, 4.035, 14.183], [8.782, 0.041, 24.182], [7.639, 5.29, 24.609], [6.82, 9.506, 19.461], [10.081, 1.79, 24.551], [4.829, 5.291, 24.558], [2.057, 7.039, 22.791], [6.193, 1.792, 23.082], [0.277, 5.249, 15.498], [0.623, 5.278, 20.86], [3.531, 7.038, 24.183], [3.529, 3.539, 24.182], [10.425, 0.046, 20.229], [10.026, 7.038, 22.591], [4.829, 8.789, 24.554], [0.667, 8.888, 21.037], [2.386, 5.289, 24.604], [3.374, 5.015, 20.589], [3.386, 8.573, 20.697], [8.785, 7.04, 24.183], [7.639, 8.796, 24.608], [0.621, 7.877, 16.283], [6.68, 6.541, 14.498], [8.795, 6.862, 20.261], [4.778, 7.04, 22.598], [10.081, 5.287, 24.548], [4.778, 3.539, 22.599], [2.058, 3.541, 22.786], [10.081, 8.784, 24.551], [1.119, 0.383, 16.369], [6.101, 5.273, 20.97], [3.273, 3.053, 15.934], [6.716, 0.279, 17.716], [3.485, 0.072, 20.607], [1.61, 4.14, 18.398], [7.307, 7.043, 22.798], [4.495, 6.968, 20.529], [3.709, 8.159, 13.81], [5.08, 0.024, 19.631], [8.437, 0.169, 19.904], [4.618, 1.036, 14.374], [10.175, 9.685, 14.066], [7.11, 4.7, 13.9], [9.12, 3.079, 19.967], [0.152, 5.391, 12.664], [1.806, 7.549, 13.587], [10.326, 7.667, 14.129], [8.462, 4.905, 20.378], [8.469, 7.063, 15.43], [5.621, 10.254, 15.924], [9.391, 0.823, 15.459], [0.663, 2.509, 14.514], [5.928, 2.447, 16.149], [8.646, 2.851, 14.972], [2.049, 9.194, 17.387], [6.424, 2.532, 13.638], [8.868, 9.637, 16.426], [3.974, 0.908, 16.982], [8.475, 7.635, 12.803], [9.136, 1.8, 17.406], [0.832, 1.773, 20.897], [3.065, 9.488, 15.24], [2.537, 1.31, 14.791], [5.79, 0.994, 12.059], [1.546, 9.776, 10.694], [4.826, 6.43, 18.663], [7.53, 2.199, 18.588], [7.369, 4.333, 18.667], [6.337, 8.845, 12.054], [4.421, 8.57, 17.281]]}, "structure_after_r2SCAN": {"cell_angstrom": [10.5, 10.5, 30.0], "elements": "Si O Si Si Si O O O O Si O O Si O O O O O Si O O Si O O Si Si O Si O Si O O O O Si O O Si O Si O O O Si Si O Si Si Si O Si O O O Si O O O O O O O O Si O O O O O Si O O Hf O Hf O O O O O O Hf O O O Hf Hf O Hf O O Hf Hf Hf O O Hf O Hf O O Hf Hf Hf O Hf O O O Hf O O Hf Hf Hf O O O O O O Hf O O Hf O O O O O O O O O O Hf O O Hf Hf O O O O O O O O Pa Pa O Pa Pa O O O Pa Pa O O O O O O Pa O O O Pa O O O", "tags": "0000100111000100000111001101100111011011100001101100001110011011110010002212121222122121222221112111211221222211221221211221112222211111121111111111111111111111111111111111", "positions_angstrom": [[8.664, 9.329, 6.385], [10.185, 8.838, 6.324], [7.684, 6.596, 6.238], [7.259, 2.282, 8.664], [4.157, 2.809, 16.428], [2.057, 10.131, 6.306], [5.978, 1.662, 7.87], [6.725, 8.572, 17.722], [4.656, 3.82, 12.791], [2.782, 2.366, 9.227], [9.453, 3.037, 5.391], [3.985, 9.291, 7.781], [4.941, 5.082, 6.411], [10.261, 1.282, 10.975], [10.035, 4.465, 7.64], [1.264, 8.725, 8.37], [8.048, 9.364, 7.905], [1.68, 3.224, 8.437], [7.469, 8.053, 8.704], [3.778, 9.519, 12.327], [3.278, 7.763, 9.795], [5.109, 10.056, 11.568], [6.226, 5.941, 5.895], [8.746, 0.332, 5.774], [5.222, 4.374, 9.35], [4.204, 5.209, 12.059], [8.416, 2.32, 7.548], [8.679, 1.202, 11.312], [4.12, 3.208, 9.497], [5.539, 1.998, 6.324], [4.389, 0.881, 6.054], [5.477, 6.338, 15.856], [4.668, 6.464, 13.034], [7.821, 1.482, 9.956], [3.386, 0.126, 7.095], [2.854, 6.552, 16.2], [0.55, 4.828, 10.107], [2.026, 5.938, 6.258], [0.942, 7.25, 10.754], [4.325, 6.889, 16.859], [6.71, 3.719, 9.232], [6.88, 1.986, 5.402], [7.811, 8.13, 5.637], [4.512, 8.522, 9.082], [0.859, 4.606, 8.554], [1.623, 0.673, 12.807], [1.26, 0.733, 11.237], [1.22, 8.806, 6.748], [7.741, 8.699, 11.693], [5.06, 5.318, 10.664], [9.922, 4.499, 6.011], [8.8, 5.603, 5.616], [1.813, 5.718, 7.859], [5.887, 7.891, 8.564], [1.049, 5.721, 11.367], [2.26, 1.858, 10.659], [10.001, 8.991, 18.21], [4.932, 5.23, 8.015], [3.539, 5.602, 5.793], [8.34, 2.25, 12.546], [2.594, 5.31, 11.763], [0.9, 5.006, 5.495], [4.907, 9.826, 9.995], [1.735, 8.365, 9.872], [7.998, 8.064, 10.219], [5.493, 8.557, 14.552], [4.967, 3.49, 6.1], [1.839, 7.519, 6.005], [8.436, 10.156, 11.774], [8.409, 1.913, 5.977], [7.998, 6.759, 7.852], [3.024, 1.074, 8.339], [5.7, 5.479, 22.617], [6.812, 3.729, 22.327], [4.508, 3.915, 19.71], [9.533, 0.227, 22.129], [6.948, 0.669, 14.553], [7.142, 1.98, 24.141], [6.295, 2.86, 19.668], [4.333, 1.977, 24.093], [9.532, 3.722, 22.125], [3.036, 0.226, 23.716], [1.62, 10.6, 18.66], [1.564, 0.226, 22.324], [6.813, 0.231, 22.327], [8.533, 7.87, 17.251], [0.448, 1.976, 22.606], [5.625, 8.574, 20.472], [0.45, 8.976, 22.609], [1.891, 8.977, 24.138], [1.891, 1.979, 24.132], [8.288, 3.726, 23.714], [0.45, 5.475, 22.607], [1.01, 5.749, 16.862], [4.271, 3.617, 17.782], [9.82, 6.278, 17.863], [5.701, 8.981, 22.615], [3.046, 2.518, 20.066], [-0.065, 7.372, 19.669], [1.618, 7.3, 18.436], [4.284, 0.229, 22.133], [1.364, 3.784, 19.88], [9.382, 3.907, 14.078], [8.287, 0.229, 23.716], [7.144, 5.478, 24.143], [6.377, 9.88, 19.174], [9.585, 1.977, 24.085], [4.334, 5.478, 24.092], [1.562, 7.226, 22.325], [5.697, 1.98, 22.616], [-0.098, 5.22, 15.208], [0.174, 5.456, 20.452], [3.036, 7.226, 23.717], [3.034, 3.726, 23.716], [10.017, 0.304, 19.49], [9.531, 7.225, 22.125], [4.334, 8.976, 24.088], [0.206, 9.146, 20.546], [1.891, 5.476, 24.138], [2.95, 5.227, 20.179], [2.95, 8.839, 20.211], [8.29, 7.227, 23.717], [7.144, 8.983, 24.142], [0.45, 7.802, 16.026], [6.636, 6.592, 14.278], [8.354, 7.146, 19.533], [4.283, 7.227, 22.132], [9.586, 5.475, 24.082], [4.283, 3.727, 22.133], [1.563, 3.728, 22.32], [9.586, 8.972, 24.085], [0.883, 0.257, 16.018], [5.756, 5.468, 20.513], [2.919, 3.208, 15.432], [6.438, 0.744, 17.404], [2.994, 0.349, 20.197], [1.254, 4.16, 17.992], [6.812, 7.23, 22.332], [3.981, 7.199, 20.087], [3.536, 8.184, 13.677], [4.658, 0.361, 19.298], [8.03, 0.361, 19.633], [4.43, 1.085, 14.172], [10.014, 9.46, 13.933], [7.47, 4.82, 13.786], [8.957, 3.413, 19.264], [-0.03, 5.478, 12.576], [1.691, 7.531, 13.45], [10.174, 7.453, 13.988], [7.965, 5.111, 19.904], [8.244, 7.056, 15.394], [5.355, 10.205, 15.822], [9.268, 0.668, 15.258], [0.176, 2.266, 14.361], [5.609, 2.893, 15.674], [8.385, 2.796, 15.456], [1.786, 9.086, 17.153], [6.09, 2.405, 13.564], [8.465, 9.594, 16.119], [3.768, 1.183, 16.617], [8.139, 7.598, 12.831], [9.268, 1.374, 17.501], [0.49, 1.906, 20.416], [2.987, 9.581, 15.08], [2.263, 1.32, 14.642], [5.647, 1.044, 11.901], [1.515, 9.768, 10.629], [4.565, 6.381, 18.358], [7.558, 2.54, 17.876], [7.244, 4.762, 18.063], [6.182, 8.903, 11.966], [4.147, 8.57, 17.08]]}, "run_times": ["melt and quench of 2 cells with the learned potential PET-MAD, 64 runs (172 atoms): 2,159 to 5,336 s each on 4 vCPUs (AMD EPYC, Intel Xeon).", "r²SCAN relaxation, 128 runs (172 atoms): 265 to 5,356 s each on 16 vCPUs (AMD EPYC, Intel Xeon).", "HSE06 single point, 4 runs (172 atoms): 489 to 1,378 s each on 16 vCPUs (AMD EPYC, Intel Xeon)."]}